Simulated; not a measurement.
{"formula": "CoRuZnGa", "space_group": "I-4m2", "property": "electric field gradients and quadrupole couplings", "method": {"name": "r²SCAN", "program": "dft", "known_error": "In our tests on 74 crystals, none a known magnet or with a U, 83 quadrupole couplings lay typically 10% from the measured ones, but small ones can be far off, and in four salts with nearly degenerate d orbitals Fe's Mössbauer splittings were mostly 1.6 to 3 times too large."}, "notes": ["The gradients are for atoms at rest. Vzz is the tensor's principal value of largest size. A coupling is the size of eQVzz/h, for the isotope's tabulated quadrupole moment Q (Stone, IAEA, INDC(NDS)-0833, 2021).", "The gradients are those of the magnetic state, whose order, uneven filling of the orbitals or slight distortion can give a site a gradient or an asymmetry that the structure's symmetry forbids. Where it makes a site's atoms differ, the largest is given. An NQR line leaves out the hyperfine field of that order, which would split it.", "The remaining notes are on the crystal's structure and ground state.", "r²SCAN puts the magnetic metals Cr, Fe and Co too low in energy beside many of their compounds, so one that has been made can seem unstable, most of all where that element is among its competing phases.", "r²SCAN can give a metal moments that are too large, or that the real one lacks, and can choose the wrong order."], "caution": "Some of these results are doubtful; see the notes after them.", "values": {"sites": {"Co": {"Vzz_1e21_V_per_m2": -4.08, "asymmetry": 0.0, "isotope": "59Co", "quadrupole_coupling_size_MHz": 41.5, "highest_NQR_line_MHz": 8.89}, "Ru": {"Vzz_1e21_V_per_m2": 1.28, "asymmetry": 0.0, "isotope": "101Ru", "quadrupole_coupling_size_MHz": 14.3, "highest_NQR_line_MHz": 4.28}, "Zn": {"Vzz_1e21_V_per_m2": -1.8, "asymmetry": 0.0, "isotope": "67Zn", "quadrupole_coupling_size_MHz": 5.32, "highest_NQR_line_MHz": 1.6}, "Ga": {"Vzz_1e21_V_per_m2": -2.35, "asymmetry": 0.0, "Vzz_axis": "along c", "isotope": "69Ga", "quadrupole_coupling_size_MHz": 9.73, "highest_NQR_line_MHz": 4.87}}}, "structure": {"cell": {"a": 3.979, "c": 6.559}, "sites": [["Co", "2a", 0, 0, 0], ["Ru", "2b", 0, 0, 0.5], ["Zn", "2c", 0, 0.5, 0.25], ["Ga", "2d", 0, 0.5, 0.75]], "relaxed_in": "r²SCAN", "starting_structure": "a calculated one from the Alexandria database"}, "ground_state": {"method": "r²SCAN", "program": "dft", "energy_above_hull_meV_per_atom": 111, "magnetic_order": "antiferromagnetic"}, "notes_on_the_results": {"notes": ["By Löwdin's projections, Ga's p orbital along the axis of Vzz holds 0.93 electrons, and the two across it 0.90 each on average. These counts move charge from anions to cations, so they compare only between sites with like neighbours, and to about 0.03 electron. In our tests an imbalance of under 0.2 electron followed the gradient poorly.", "At Co, Ru and Zn, a coarser mesh of k-points may change the gradient by up to a quarter, or by 0.04 × 10²¹ V/m² where it is small.", "The remaining notes are on the crystal's structure and ground state.", "The crystal's relaxation began in space group F-43m with 4 atoms in the primitive cell, and didn't keep that symmetry."]}, "run_times": {"this_property": ["r²SCAN single point with electric field gradients, 2 runs (8 atoms, spin-polarised): 34 s (1,792 k-points) and 57 s (3,872 k-points) on 16 vCPUs (AMD EPYC).", "r²SCAN single point (8 atoms, 810 k-points, spin-polarised): 71 s on 4 vCPUs (Intel Xeon).", "Together these used 29 vCPU-minutes."]}}